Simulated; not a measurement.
{"film": "amorphous InGaZnO₄", "defect": "an oxygen vacancy", "method": "Plane-wave PAW DFT in VASP 6.6.1, with the potentials In_d, Ga_d_GW, Zn, O and H, at 450 eV, in a periodic amorphous cell of about 72 metal atoms, made self-consistent at the one k-point (¼, ¼, ¼). Each run begins with a rough one in PBEsol, which in a charged cell gives a BRMIX warning, as it starts from neutral atoms. Every run is a single point at a structure that r²SCAN relaxed in our DFT code, in a cell that a learned potential had quenched. A defect's structure is a minimum from a search about one site. It needn't be the lowest there, nor its charge the stable one. The cell has one defect for about 100 O, and a uniform background cancels any charge. Its O are matched to the perfect film's by the least movement, which also names any vacant site, and a distance from the defect is from the nearest of that site and its H. The O K edge is the absorption of X-rays by one O's 1s electron, in the dipole approximation, as the mean of three polarisations. The cell is made self-consistent, without spin, with a whole 1s electron or half of one taken from that O and from the cell, in the meta-GGA r²SCAN or LAK. With that density held, the empty levels are found at four special k-points. A line's energy is its level, plus the cost in total energy of the whole hole in the same functional, plus one constant for each method, which puts crystalline ZnO's highest peak at 537.6 eV, the median of seven published spectra, which span 1.1 eV. Lines are Gaussians, 1 eV wide at half height, and there are no vibrations or excitations of a second electron. Everything is for 528 to 548 eV. The edge is where the cross-section first reaches 0.25 Mb, the mean energy is weighted by it, and a peak is a maximum that stands out by 3% of the highest. An initial-state shift is the depth of r²SCAN's 1s level with no hole, less the mean in the perfect cell. For that, the levels of the half of the atoms that lie furthest from the defect are aligned with the perfect cell's. The O is the hydroxyl's, or at a vacancy the one within 4 Å whose level the vacancy changes most, up or down. It's compared with the O at the same site of the perfect film. A film's spectrum would be the mean over all its O. The initial-state shifts aren't corrected for the charged defect's periodic images or background. In, Ga and Zn count as bonded to O within 2.65, 2.35 and 2.5 Å, and to H within 2.45, 2.2 and 2.25, and H to O within 1.3.", "film's_making": "The film is modelled by 8 cubic, periodic and stoichiometric cells of 168 atoms, with no surface and no hydrogen of their own. A learned potential cooled each from a melt, at 10 K/ps from 1,900 to 700 K, at no pressure. r²SCAN relaxed the cells to zero pressure, though a cube keeps a shear stress of about 1 GPa, and aged them: it put a vacancy (neutral, and +2) or a proton at each O, or a hydride beside each metal atom, relaxed, undid that and relaxed again, and kept any form that was over 0.04 eV lower with no O–O or metal–metal bond. A wider search can still find lower ones. A sputtered or ALD film isn't made so, and its structure may differ.", "known_errors": "At three sites in r²SCAN with a whole hole, a 3×3×3 mesh in place of the four k-points changed the cross-section by 1% on average, and moved the edge and peaks by at most 0.1 eV, though a faint peak can come or go. No larger cell was tried, and no second code has repeated a spectrum.", "lab_check": "Six measured peaks of crystalline β-Ga₂O₃, In₂O₃ and Mg(OH)₂ were compared with our nearest ones. On the scale that we had fixed beforehand, from the highest peaks of ZnO and MgO, r²SCAN's with a whole hole were 1.0 eV off on average, or 30% of the peaks' spacing, which misses our bar of 15%. That matched different peaks of MgO, so after seeing the spectra we set the scale here on ZnO alone. On it the miss is 0.5 eV (15%) with a whole hole in either functional, which is no fresh test. Half a hole does as well on the oxides, but gives no separate first peak in the hydroxide. The heights weren't checked, and we found no measured spectrum of a film like these or of a defect.", "series": "O K edges: oxygen vacancies in amorphous InGaZnO₄", "cell": {"name": "cell 1, site 97", "atoms_with_no_defect": "In24 Ga24 Zn24 O96", "side_Å": 12.93, "film's_density_g/cm³": 5.84}, "charge": "+2", "metals_about_the_vacant_site_in_the_perfect_film": "InGa2Zn", "atoms_within_4_Å_of_the_defect_or_described_below,_by_their_numbers_in_this_cell,_xyz_in_Å": "the vacant site: 0.00 0.00 0.00; O 103: -0.80 -2.13 -0.06; Ga 32: 0.40 -1.73 1.47; In 6: -1.41 -0.81 -1.71; Ga 30: 2.17 -0.58 -1.18; O 104: 0.67 -1.37 -2.08; O 74: 2.55 0.66 0.17; O 128: 1.80 -2.07 0.27; Ga 45: 1.82 1.03 1.86; O 134: 0.96 -0.40 2.60; Zn 66: -1.12 2.37 1.19; O 152: -2.05 0.85 1.91; O 90: 0.88 2.55 1.46; O 142: -1.30 0.85 -2.93; O 141: -3.23 -0.35 -0.78; Zn 57: 0.80 -3.28 -0.95; O 148: -1.98 2.98 -0.38; O 80: 2.52 0.69 -2.53; Ga 28: -3.49 -0.05 1.08; O 149: 0.98 3.27 -1.35; O 146: -0.64 -2.74 2.56", "about_this_form": ["The perfect film here is a lower form of the cell, to which the search for this defect led."], "O": "atom 103", "is": "the most changed O within 4 Å", "neighbours_(and_how_many_O_each_metal_has)": "Ga at 1.98 Å (4 O), In at 2.13 Å (5 O), Zn at 2.16 Å (5 O), In at 2.20 Å (5 O)", "from_the_defect_Å": 2.27, "in_the_perfect_film": "Zn at 1.96 Å (5 O), In at 2.04 Å (5 O), In at 2.13 Å (6 O)", "moved_from_there_Å": 0.82, "initial-state_shift_in_r²SCAN_eV": 0.51, "of_which_the_change_from_the_perfect_film_eV": 1.14, "absorption_in_the_perfect_film": {"cross-section_in_Mb_at_every_0.5_eV_from_528_eV": {"r²SCAN, whole hole": "0.00 0.00 0.00 0.00 0.01 0.04 0.12 0.23 0.39 0.55 0.72 0.88 0.93 1.00 0.91 0.68 0.56 0.56 0.55 0.59 0.70 0.74 0.73 0.69 0.61 0.58 0.54 0.51 0.48 0.43 0.41 0.37 0.30 0.25 0.24 0.25 0.26 0.27 0.26 0.26 0.28", "r²SCAN, half a hole": "0.00 0.00 0.00 0.01 0.04 0.10 0.17 0.26 0.38 0.50 0.67 0.84 0.98 1.07 0.98 0.80 0.74 0.66 0.64 0.74 0.83 0.87 0.89 0.82 0.76 0.70 0.67 0.70 0.66 0.60 0.54 0.44 0.35 0.30 0.30 0.30 0.30 0.28 0.27 0.29 0.31", "LAK, whole hole": "0.00 0.00 0.00 0.00 0.01 0.05 0.12 0.24 0.40 0.55 0.71 0.86 0.90 0.96 0.87 0.66 0.55 0.55 0.53 0.57 0.66 0.69 0.69 0.66 0.61 0.58 0.54 0.49 0.47 0.43 0.40 0.35 0.28 0.25 0.24 0.25 0.26 0.26 0.25 0.25 0.27"}, "peaks_in_eV_(and_Mb)": {"r²SCAN, whole hole": "534.6 (1.00), 538.5 (0.74)", "r²SCAN, half a hole": "534.5 (1.07), 538.8 (0.90)", "LAK, whole hole": "534.5 (0.97), 538.6 (0.69)"}, "edge_eV": {"r²SCAN, whole hole": 531.58, "r²SCAN, half a hole": 531.43, "LAK, whole hole": 531.54}, "mean_energy_eV": {"r²SCAN, whole hole": 538.21, "r²SCAN, half a hole": 538.41, "LAK, whole hole": 538.18}}, "absorption_with_the_defect": {"cross-section_in_Mb_at_every_0.5_eV_from_528_eV": {"r²SCAN, whole hole": "0.00 0.00 0.00 0.00 0.00 0.01 0.04 0.15 0.44 0.81 1.11 1.13 0.97 0.87 0.82 0.69 0.53 0.52 0.52 0.49 0.49 0.54 0.58 0.53 0.49 0.50 0.51 0.49 0.49 0.50 0.50 0.51 0.49 0.50 0.52 0.52 0.50 0.46 0.42 0.42 0.40", "r²SCAN, half a hole": "0.00 0.00 0.00 0.00 0.01 0.03 0.10 0.24 0.44 0.67 0.90 1.12 1.22 1.19 1.06 0.82 0.69 0.64 0.61 0.57 0.61 0.70 0.66 0.58 0.56 0.60 0.61 0.58 0.57 0.57 0.60 0.61 0.61 0.61 0.62 0.61 0.58 0.53 0.52 0.50 0.43", "LAK, whole hole": "0.00 0.00 0.00 0.00 0.00 0.02 0.06 0.21 0.54 0.88 1.08 0.99 0.85 0.81 0.79 0.67 0.51 0.50 0.50 0.48 0.48 0.51 0.53 0.49 0.45 0.47 0.49 0.48 0.47 0.47 0.48 0.51 0.51 0.52 0.53 0.53 0.50 0.46 0.42 0.41 0.38"}, "peaks_in_eV_(and_Mb)": {"r²SCAN, whole hole": "533.2 (1.16), 539.0 (0.58), 545.4 (0.52)", "r²SCAN, half a hole": "534.0 (1.22), 538.6 (0.70), 540.7 (0.61), 544.9 (0.62)", "LAK, whole hole": "533.1 (1.09), 538.9 (0.53), 545.3 (0.53)"}, "edge_eV": {"r²SCAN, whole hole": 531.71, "r²SCAN, half a hole": 531.53, "LAK, whole hole": 531.57}, "mean_energy_eV": {"r²SCAN, whole hole": 538.81, "r²SCAN, half a hole": 538.95, "LAK, whole hole": 538.8}}, "change_from_the_perfect_film_eV": {"edge": {"r²SCAN, whole hole": 0.13, "r²SCAN, half a hole": 0.09, "LAK, whole hole": 0.03}, "mean energy": {"r²SCAN, whole hole": 0.6, "r²SCAN, half a hole": 0.54, "LAK, whole hole": 0.62}}, "run_times": ["r²SCAN ground state, with core levels and field gradients, in VASP, 2 runs (167 to 168 atoms): 572 to 913 s each on 16 vCPUs (AMD EPYC, Intel Xeon).", "r²SCAN single point with a core hole, and its absorption at that density, in VASP, 2 runs (167 to 168 atoms): 2,175 to 2,868 s each on 16 vCPUs (AMD EPYC, Intel Xeon).", "r²SCAN single point with half a core hole, and its absorption at that density, in VASP, 2 runs (167 to 168 atoms): 2,735 to 2,816 s each on 16 vCPUs (AMD EPYC, Intel Xeon).", "LAK single point with a core hole, and its absorption at that density, in VASP, 2 runs (167 to 168 atoms): 2,515 to 3,333 s each on 16 vCPUs (Intel Xeon).", "LAK ground state, with core levels and field gradients, in VASP, 2 runs (167 to 168 atoms): 763 to 807 s each on 16 vCPUs (AMD EPYC, Intel Xeon)."]}